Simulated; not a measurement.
{"formula": "EuIr3Ge7", "space_group": "R-3c", "property": "orbital make-up of the electronic states", "method": {"name": "r²SCAN, with Löwdin's projections of the states", "program": "our DFT code", "known_error": "In our tests on 61 crystals, our DFT code and VASP agreed within 0.05 eV on a centre and 1 point on a share nine times in ten, but another choice of orbitals often changes a share by 10 to 60% of itself, and typically moves a centre by 0.1 eV, or by 0.3 for an early metal's d and 0.7 for a metal's p."}, "notes": ["Our DFT code projects the states on free atoms' orbitals, made orthogonal by Löwdin's method, and our own script averages over energy, so counts and shares are approximate.", "A shell's centre is the mean energy of the middle 80% of its filled states, over all its element's atoms, and its marks are the means around their 10% and 90% points. Its count includes its share of the bonds, so a formally empty shell has one too.", "Energies are from the Fermi level, and states are counted down to −12 eV, or −17 for Eu 5d, Ge 4s and Ge 4p. A shell may have gaps between its marks, so its centre is a mean and needn't be a level. Weight in a distant band can pull a mark far out, and the centre too.", "Densities of states are of both spins, and are converged to about 5%, except beside narrow peaks and in dips. Those at the Fermi level are averaged over about 0.1 eV, so beside a steep edge they take in its tail.", "The rest of the states lies in shells that aren't named, such as most elements' outer s, or in no orbital, as between the atoms. Most metals' empty p shells aren't projected on, so their neighbours' counts and shares take in part of that weight.", "The d shell of Eu is wide enough to take in part of the neighbours' states, so its weight in the filled states and at the Fermi level can be too high.", "These states are calculated without spin–orbit coupling, which would split Eu 4f and Ir 5d.", "The remaining notes are on the crystal's structure and ground state.", "r²SCAN puts Eu's filled 4f levels too high, which narrows the gap of a compound of divalent Eu or closes it, and its volume can be 5% too small. It also binds trivalent Eu too weakly, by about 0.6 eV for each Eu atom beyond its usual error, in our test against measurement.", "r²SCAN can choose the wrong magnetic order in a metal."], "structure": {"cell": {"a": 7.914, "c": 20.798}, "sites": [["Eu", "6b", 0, 0, 0], ["Ir", "18e", 0.3168, 0, 0.25], ["Ge", "6a", 0, 0, 0.25], ["Ge", "36f", 0.014, 0.2082, 0.1361]], "relaxed_in": "r²SCAN", "starting_structure": "a calculated one from the Materials Project"}, "values": {"filled_shells": {"Eu 5d": {"electrons_per_atom": 2.0, "centre_eV": -4.2, "lower_mark_eV": -10.3, "upper_mark_eV": -0.8}, "Eu 4f": {"electrons_per_atom": 6.7, "centre_eV": -0.51, "lower_mark_eV": -0.9, "upper_mark_eV": -0.2}, "Ir 5d": {"electrons_per_atom": 8.0, "centre_eV": -3.25, "lower_mark_eV": -5.9, "upper_mark_eV": -1.5}, "Ge 4s": {"electrons_per_atom": 1.4, "centre_eV": -8.72, "lower_mark_eV": -12.1, "upper_mark_eV": -2.8}, "Ge 4p": {"electrons_per_atom": 2.6, "centre_eV": -4.11, "lower_mark_eV": -9.4, "upper_mark_eV": -0.9}}, "states_at_the_fermi_level_per_eV_per_atom": 0.33, "mean_states_per_eV_per_atom_in_ranges_from_the_fermi_level": {"−1.5 to 0 eV": 0.8, "−0.3 to 0 eV": 0.52, "0 to 0.3 eV": 0.2, "0 to 1.5 eV": 0.23}, "shares_at_the_fermi_level_percent": {"Eu 4f": 56, "Ge 4p": 20, "Ir 5d": 14, "Ge 4s": 4, "Eu 5d": 2, "the rest": 3}, "states_at_the_fermi_level_per_eV_per_atom_of_its_element": {"Eu 5d": 0.081, "Eu 4f": 2.01, "Ir 5d": 0.17, "Ge 4s": 0.021, "Ge 4p": 0.1}}, "ground_state": {"method": "r²SCAN", "program": "our DFT code", "energy_above_hull_meV_per_atom": 0, "magnetic_order": "antiferromagnetic"}, "notes_on_the_results": {"notes": ["Within 1.5 eV of the Fermi level the density of states, per eV and atom and averaged over about 0.1 eV, is highest (1.61) at −0.45 eV. It stays above half of that from −0.83 to −0.23 eV. Within 1.5 eV of the Fermi level it is lowest (0.033) at +0.65 eV."]}, "run_times": {"this_property": ["Our DFT code, r²SCAN single point with density of states (22 atoms, 6×6×6 k-mesh, 10×10×10 k-mesh for the density of states, spin-polarised): 6.1 min on 16 vCPUs (AMD EPYC)."]}}